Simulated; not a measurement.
{"formula": "AgBiCuF6", "space_group": "C2/c", "property": "magnetic ground state among collinear orders", "method": {"name": "r²SCAN+U (U = 3 eV on Cu)", "program": "dft", "known_error": "It can choose the wrong order, or give one to a crystal that really has none, and on three antiferromagnets of divalent Cu in our tests, r²SCAN with a U made the strongest coupling 1.3 to 1.9 times the measured one. Its competing phases and elements may have used any of our builds. Put on one zero, their energies agreed within 0.13 meV per atom in nine of ten, but about one magnetic run in fifty ended in another state."}, "notes": ["The moments are spins alone, and a site's is that within a sphere whose radius is about 0.4 of its atom's shortest bond.", "A label such as F2 counts that element's sites, in the structure's order.", "The values with spin–orbit coupling rest on a further run, with no atom moved and the spins started along c. All the others leave it out.", "In our tests on five chlorides and bromides, the gap in r²SCAN with a U was up to 1.5 eV too narrow. We have tested no fluoride, whose gap may be several eV too narrow.", "Where Cu is beyond divalent, the gap and the moments can be false: r²SCAN with a U gave both to LaCuO₃, whose films are paramagnetic metals (Wang et al., arXiv:2504.07369, 2025).", "With a U, an order of the d orbitals can distort a crystal far more than it really does."], "caution": "Some of these results are doubtful; see the notes after them.", "values": {"magnetic_order": "antiferromagnetic", "kind_of_order_is_decided_in_this_method": false, "net_moment_μB_per_formula_unit": 0.0, "site_moments_μB": {"Cu": [0.79, -0.79], "F2": [0.04, -0.04], "F1": [0.05, -0.05]}, "with_spin_orbit": {"sizes_of_spin_moments_μB": {"Cu": 0.79}}, "without_it_on_the_same_k_points": {"sizes_of_spin_moments_μB": {"Cu": 0.79}}, "list_of_orders": [{"order": "the ground state's order (spins opposed in all of the Cu–Cu pairs at 5.66 Å, all at 5.71 Å and none at 5.87 Å)", "energy_meV_per_magnetic_atom": -0.3}, {"order": "spins opposed in all of the Cu–Cu pairs at 5.66 Å, none at 5.71 Å and all at 5.87 Å", "energy_meV_per_magnetic_atom": -0.3}, {"order": "spins opposed in all of the Cu–Cu pairs at 5.66 Å, half at 5.71 Å and half at 5.87 Å", "energy_meV_per_magnetic_atom": -0.2}, {"order": "spins opposed in half of the Cu–Cu pairs at 5.66 Å, none at 5.71 Å and half at 5.87 Å", "energy_meV_per_magnetic_atom": -0.2}, {"order": "parallel spins", "energy_meV_per_magnetic_atom": 0}]}, "structure": {"cell": {"a": 5.918, "b": 10.132, "c": 9.181, "beta": 91.2}, "sites": [["Ag", "4a", 0, 0, 0], ["Bi", "4e", 0, 0.3329, 0.25], ["Cu", "4e", 0, 0.6674, 0.25], ["F", "8f", 0.1391, 0.4686, 0.8663], ["F", "8f", 0.1592, 0.1957, 0.858], ["F", "8f", 0.1655, 0.1788, 0.3767]], "relaxed_in": "r²SCAN+U (U = 3 eV on Cu)", "starting_structure": "a calculated one from the Alexandria database"}, "ground_state": {"method": "r²SCAN+U", "program": "dft", "energy_above_hull_meV_per_atom": 95}, "notes_on_the_results": {"notes": ["By their coarse meshes of k-points, the list's energies can be several meV off.", "The lowest orders that were compared lie within 1 meV per magnetic atom of each other, so in this method the crystal would order only below about 10 K, if at all, unless other pairs of spins couple more strongly.", "The crystal's relaxation began in space group P-31c with 18 atoms in the primitive cell, and didn't keep that symmetry.", "The magnetic order is undecided, since the lowest states are too close to rank with confidence. One of them has a net moment of 1.0 μB per formula unit, and the values are for another. Spins are opposed in all of the Cu–Cu pairs at 5.66 Å and in all at 5.71 Å. The spins form alternating (001) layers, 4.6 Å apart.", "This is the lowest state found from 11 collinear starts. The list's distances and energies, per Cu, are from rougher runs with fewer k-points, on the structure relaxed from parallel spins. With the full k-points, and relaxed only where that promised a gain, this state lies 0.3 meV per Cu below parallel spins. Relaxing this order promised next to no gain, so its structure is the one to which the parallel start relaxed. The gap depends on the order: in r²SCAN+U and on the same k-points, another state, with a net moment of 1.0 μB per formula unit, has a gap that is 0.05 eV narrower. The list leaves out further states, from −0.1 up.", "The electrons with a U may settle in several states, and this is the lowest that a search found in this cell. The orbitals with a U have less symmetry than the starting structure, and the atoms were free to follow. A run that starts from free atoms' orbitals, with high parallel spins, ends instead in a metal. That lies 49 meV per atom above the lowest state that a search of the orbitals finds, with both on a starting guess that a learned potential had relaxed and DFT hadn't."]}}